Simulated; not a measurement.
{"formula": "AgPSe3F6", "space_group": "C2/m", "property": "refractive index and optical absorption", "method": {"name": "r²SCAN+rVV10 by independent particles, moved to HSE06's gap, without excitons, local fields, phonons or spin–orbit coupling", "program": "dft", "known_error": "In our tests on 54 crystals with direct gaps over 1.2 eV, it missed the refractive index measured below the gap by 3% on average, while Abbe numbers were about a quarter too high, and absorption near the edge was often only half the measured."}, "notes": ["Local fields would lower the index and the absorption most for light polarised perpendicular to its layers. In our tests on four layered semiconductors, that index less the one within the layers was 0.2 to 0.6 too high, so a large birefringence may be half the real one, and a small one many times too small or of the wrong sign.", "The onsets share the error of HSE06's gap. In our tests on 80 compounds of Cu or Ag, HSE06 missed the measured gap by 0.35 eV on average, and was usually too narrow.", "Coordinates of k are in the reciprocal axes of the conventional cell.", "The remaining notes are on the crystal's structure and ground state.", "r²SCAN+rVV10 puts Cu's and Ag's filled d levels too high, so such a compound's gap is typically 1 to 2 eV too narrow, and can close."], "structure": {"cell": {"a": 9.12, "b": 14.972, "c": 5.209, "beta": 92.09}, "sites": [["Ag", "2a", 0, 0, 0], ["Ag", "2d", 0, 0.5, 0.5], ["P", "4g", 0, 0.3265, 0], ["Se", "4i", 0.2245, 0, 0.6209], ["Se", "8j", 0.1118, 0.1215, 0.3958], ["F", "8j", 0.0899, 0.3288, 0.2727], ["F", "8j", 0.1073, 0.2513, 0.8945], ["F", "8j", 0.1088, 0.4046, 0.8962]], "relaxed_in": "r²SCAN+rVV10", "starting_structure": "a guess, made by putting other elements into another crystal's structure, and relaxing or resizing it with learned potentials"}, "values": {"refractive_index_at_long_wavelengths": 2.01, "electronic_permittivity": 4.05, "refractive_index_at_589_nm": 2.1, "refractive_index_at_589_nm_by_polarisation": {"nearly perpendicular to the ab plane": 1.99, "along b": 2.09, "at 6° from a": 2.21}, "birefringence_at_long_wavelengths": 0.194, "birefringence_at_589_nm": 0.22, "abbe_number": 14, "onset_of_direct_absorption_at_1_per_μm_eV": 3.1, "onset_above_band_gap_eV": 0.25, "onset_of_direct_absorption_at_10_per_μm_eV": 3.38, "direct_absorption_at_589_nm_per_μm": 0, "efficiency_of_an_ideal_solar_cell_0.5_μm_thick_by_direct_absorption_percent": 3.6}, "ground_state": {"method": "r²SCAN+rVV10", "program": "dft", "energy_above_hull_meV_per_atom": 0, "magnetic_order": "none"}, "notes_on_the_results": {"notes": ["Every transition is moved up by 0.86 eV, which makes the least direct gap 2.87 eV, as in HSE06. That is also its band gap, to within 0.02 eV.", "The transition across r²SCAN+rVV10's least direct gap, at the zone-boundary point k = (0, 1, 0), is forbidden or nearly so: its Kane energy 2|p|²/m is under 0.01 eV. The first transition at that point whose mean Kane energy is 1 eV or more lies 2.57 eV higher.", "Some polarisation reaches 1 per μm at 3.07 eV, and at 3.26 eV all of them do, a spread of 0.20 eV. The first polarisation lies at 16° from c and the last at 21° from a, 87° apart.", "Up to 10 eV, the mean ε₂, smoothed by 0.1 eV, has 6 peaks, of which the lowest in energy and the most prominent are 1.3 at 3.5 eV, 6.9 at 6.2 eV, 4.9 at 7.4 eV and 5.2 at 8.3 eV.", "Sunlight (AM1.5G) offers 2.7 mA/cm² above the band gap of 2.86 eV, of which a film 500 nm thick on a mirror, with no reflection at its front, absorbs 1.5. With only the radiative loss of a perfect absorber with that gap, a film's efficiency would be 3.6%."]}, "run_times": {"this_property": ["HSE06 single point with band energies (22 atoms, 36 k-points, bands at 5 k-points): 44 s on 16 vCPUs (AMD EPYC).", "r²SCAN+rVV10 single point with independent-particle optics (22 atoms, 54 k-points, 187 bands, k·p interpolation between the k-points): 43 s on 16 vCPUs (AMD EPYC).", "r²SCAN+rVV10 single point with independent-particle optics (22 atoms, 54 k-points, 1 k-point for the optics, 33 empty bands): 20 s on 16 vCPUs (AMD EPYC).", "Together these used 29 vCPU-minutes."]}}